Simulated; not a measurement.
{"formula": "USn2F8", "space_group": "C2/m", "property": "effective masses", "method": {"name": "r²SCAN+rVV10 without spin–orbit coupling or phonons, as the bare bands' conductivity masses, averaged over each edge's carriers at 300 K", "program": "The DFT code and BoltzTraP2 26.3.1"}, "notes": ["A carrier's mass is the harmonic mean over directions.", "The distance to the next band is the least at one k-point, among the states within 0.1 eV of the edge.", "A density-of-states mass is that of one band with both spins which would hold as many carriers.", "The moments are held in their order, which a real crystal may have lost at 300 K. Another order, even of nearly the same energy, can halve or double a heavy mass.", "Values are capped at 50 mₑ. A heavier mass is only rough, and the interpolation's noise can make it far too light.", "In reality an actinide's 5f bands are much changed by spin–orbit coupling and by correlation, which are left out, so the figures for any edge that is made of them are only a rough guide.", "Coordinates of k are in the reciprocal axes of the conventional cell.", "The remaining notes are on the crystal's structure and ground state.", "A partly filled 5f shell has several states in r²SCAN, and a calculation can end in one that is up to 0.1 eV per atom above the lowest, with another gap and another ranking of the magnetic orders. In our tests against measurement, r²SCAN bound uranium's fluorides and chlorides too strongly, by 0.06 to 0.24 eV per atom, and most at its highest valences.", "The ground state's moments on uranium are the spins alone, without the orbital moments that spin–orbit coupling brings. The real moments on uranium, and their order, may be quite different, or they may vanish.", "r²SCAN puts the filled 5f levels of uranium too high and the empty ones too low, so the real gap may be much wider than r²SCAN's, as it was by 1.5 to 2 eV in our tests of three dioxides.", "With spin–orbit coupling a gap in r²SCAN+rVV10 is usually too narrow, so it needn't be nearer the real one than the gap without.", "r²SCAN+rVV10 can choose the wrong magnetic order, or give one to a crystal that really has none."], "caution": "Some of these results are doubtful; see the notes after them.", "values": {"electron_mass_mₑ": 32, "electron_masses_by_direction_mₑ": {"along b": 12, "at 8° from a": "over 50", "at 8° from the normal to the ab plane": "over 50"}, "electron_density_of_states_mass_mₑ": 13, "effective_density_of_conduction_states_at_300_K_per_cm3": 1.2e+21, "conduction_bottom_at": "zone-boundary point k = (1, 0, −0.5)", "distance_to_the_next_conduction_band_of_its_spin_eV": 0.1, "distance_to_the_conduction_bottom_of_the_other_spin_eV": 0.95, "hole_mass_mₑ": 26, "hole_masses_by_direction_mₑ": {"along b": 12, "normal to the bc plane": 44, "along c": "over 50"}, "hole_density_of_states_mass_mₑ": 13, "effective_density_of_valence_states_at_300_K_per_cm3": 1.1e+21, "valence_top_at": "Γ", "distance_to_the_next_valence_band_of_its_spin_eV": 0.0, "distance_to_the_valence_top_of_the_other_spin_eV": 1.81}, "structure": {"cell": {"a": 14.686, "b": 4.063, "c": 5.745, "beta": 113.03}, "sites": [["U", "2a", 0, 0, 0], ["Sn", "4i", 0.3239, 0, 0.3533], ["F", "4i", 0.0983, 0, 0.4226], ["F", "4i", 0.1406, 0, 0.963], ["F", "4i", 0.2883, 0, 0.6773], ["F", "4i", 0.5028, 0, 0.7883]], "relaxed_in": "r²SCAN+rVV10", "starting_structure": "a calculated one from the Alexandria database"}, "ground_state": {"method": "r²SCAN+rVV10", "program": "dft", "energy_above_hull_meV_per_atom": 23, "magnetic_order": "ferromagnetic", "kind_of_order_is_decided_in_this_method": false}, "notes_on_the_results": {"notes": ["Electrons, whose edge lies at the zone-boundary point k = (1, 0, −0.5): 12.5 mₑ along b, 140 at 8° from a and 160 at 8° from the normal to the ab plane, with a harmonic mean of 32.0. Their density-of-states mass, that of one band with both spins which would hold as many carriers as all their valleys do, is 12.9 mₑ. At the edge's own wavevector, the next band of its spin lies 0.14 eV higher. Among the states within 0.1 eV of the edge, that vertical distance falls to about 0.10 eV. The other spin's edge lies about 0.95 eV higher.", "Holes, whose edge lies at Γ: 11.8 mₑ along b, 43.8 normal to the bc plane and 130 along c, with a harmonic mean of 26.1. Their density-of-states mass, that of one band with both spins which would hold as many carriers as all their valleys do, is 12.7 mₑ. At the edge's own wavevector, the next band of its spin lies 0.06 eV lower. Among the states within 0.1 eV of the edge, that vertical distance falls to zero. The other spin's edge lies about 1.81 eV lower.", "The gap of these bands, 1.16 eV, is well under HSE06's, 3.51, so their edges may be other states than the real ones, or have other shapes.", "The remaining notes are on the crystal's structure and ground state.", "Started from a learned potential's guess instead, DFT relaxes the crystal into another form, with space group P-1 and 14.71 Å³ per atom, which is 8 meV per atom lower, and which the energy above the hull doesn't count.", "The magnetic order is undecided, since the lowest states are too close to rank with confidence."], "on_the_method": {"known_error": "We have no test on magnets or on bands as narrow as its electrons' and holes', whose masses depend strongly on the functional, and whose real carriers often hop as small polarons."}}, "run_times": {"this_property": ["r²SCAN+rVV10 single point with band energies, 4 runs (11 atoms, 288 k-points, spin-polarised): from 11 s (bands at 94 k-points) to 29 s (bands at 320 k-points) on 16 vCPUs, summing to 82 s.", "BoltzTraP2, band interpolation and Boltzmann transport (11 atoms, 4 bands, 104 irreducible k-points): 5 s on 4 vCPUs (AMD EPYC).", "Together these used 22 vCPU-minutes."]}}